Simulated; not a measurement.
{"formula": "Ca5Pa3N8", "space_group": "R-3m", "property": "Bader charges", "method": {"name": "r²SCAN, with Bader's analysis of the density", "program": "our DFT code", "known_error": "In our tests on over 100 crystals, our DFT code's and VASP's mean charges of an element differed by 0.01 e in the median, and by about 0.3 e at most, in perchlorates, where our DFT code's match a calculation with all the electrons."}, "notes": ["A Bader charge is not an oxidation state: in a salt it's usually smaller, and in an alloy it also counts how the atoms share the space.", "Our own script averages the atoms' charges, and gives any maximum of the density on a bond between two like atoms of a non-metal or metalloid to those atoms.", "Electrons between the atoms, as in an electride, count as an atom's unless the density has a maximum there.", "The values leave out spin–orbit coupling.", "The remaining notes are on the crystal's structure and ground state.", "Few compounds of Pa have been made, so a missing competing phase is likelier than usual.", "DFT can miss strong correlation in the 5f bands of protactinium, so the real states at the Fermi level may be quite different."], "caution": "The crystal's structure or ground state is in some doubt; see the notes after the results.", "structure": {"cell": {"a": 7.069, "c": 17.011}, "sites": [["Ca", "3a", 0, 0, 0], ["Ca", "3b", 0, 0, 0.5], ["Ca", "9d", 0.5, 0, 0.5], ["Pa", "9e", 0.5, 0, 0], ["N", "6c", 0, 0, 0.2596], ["N", "18h", 0.1554, 0.8446, 0.5946]], "relaxed_in": "r²SCAN", "starting_structure": "a calculated one from the Alexandria database"}, "values": {"mean_charges_e": {"Ca": 1.44, "Pa": 2.41, "N": -1.8}, "mean_basin_volumes_Å3": {"Ca": 12.5, "Pa": 17.1, "N": 16.4}}, "ground_state": {"method": "r²SCAN", "program": "our DFT code", "energy_above_hull_meV_per_atom": 43, "magnetic_order": "ferromagnetic", "kind_of_order_is_decided_in_this_method": false}, "notes_on_the_results": {"notes": ["The remaining notes are on the crystal's structure and ground state.", "The magnetic order is undecided, since no order with opposed spins was tried. DFT often gives a metal weak moments that the real one lacks, so this one's may not be real."]}, "run_times": {"this_property": ["Our DFT code, r²SCAN single point with Bader charges (16 atoms, 7×7×7 k-mesh, spin-polarised): 48 s on 16 vCPUs (Intel Xeon)."]}}